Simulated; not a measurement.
{"series": "Loss of F from MH3F as a radical, in the gas", "what_changes": "the central atom, M", "about": "These values are gathered from the members' own records, and the series may have further members that aren't given here. A pair of members is compared in the methods that have both. The methods disagree on it if two put it in opposite orders, each by more than any stated margin, and it's otherwise too close to tell if one is within that margin. Signs are counted likewise. A percentage is null where the mean size is within the margin. Agreement between methods doesn't show that they're right.", "quantities": [{"quantity": "the reaction's enthalpy at 298 K, in kJ/mol", "methods_and_checks": ["Single points, in Gaussian bases, on PBE0-D3(BJ) structures, with shared vibrational and spin–orbit terms. CCSD(T) is in a triple-zeta basis, with MP2's correction to quadruple zeta. A member may never have been made. The check that follows covers only the members that are marked as within it. On 36 measured main-group bond enthalpies (nearly all to H, halogens or alkyls, and none of them to Ga or In), ωB97M-V is off by a mean of 10 kJ/mol (3.1%), and passes the marks that were set beforehand."], "members": [{"member": "CH3F", "note": "It's within the check.", "ωB97M-V": 461.4, "PBE0-D3(BJ)": 450.9, "r²SCAN-D4": 441.7, "ωB97M(2)": 459.5, "CCSD(T)": 455.2}, {"member": "SiH3F", "note": "It's within the check.", "ωB97M-V": 627.4, "PBE0-D3(BJ)": 600.8, "r²SCAN-D4": 608.0, "ωB97M(2)": 624.8, "CCSD(T)": 626.1}, {"member": "GeH3F", "note": "It's within the check.", "ωB97M-V": 518.7, "PBE0-D3(BJ)": 507.3, "r²SCAN-D4": 513.7, "ωB97M(2)": 523.0, "CCSD(T)": 520.2}, {"member": "SnH3F", "note": "It's within the check.", "ωB97M-V": 489.4, "PBE0-D3(BJ)": 476.5, "r²SCAN-D4": 485.3, "ωB97M(2)": 490.8, "CCSD(T)": 487.9}], "agreement": {"margin": 4.0, "all methods": {"on_each_member's_sign": {"agree": 4, "disagree": 0}, "on_each_pair's_order": {"agree": 6, "disagree": 0}}, "PBE0-D3(BJ) against ωB97M-V": {"on_each_member's_sign": {"agree": 4, "disagree": 0}, "on_each_pair's_order": {"agree": 6, "disagree": 0}, "mean_difference": -15.4, "mean_absolute_difference_as_percent_of_the_mean_size": 2.9, "mean_absolute_difference_in_changes_between_members_as_percent_of_their_mean_size": 9.4}, "r²SCAN-D4 against ωB97M-V": {"on_each_member's_sign": {"agree": 4, "disagree": 0}, "on_each_pair's_order": {"agree": 6, "disagree": 0}, "mean_difference": -12.0, "mean_absolute_difference_as_percent_of_the_mean_size": 2.3, "mean_absolute_difference_in_changes_between_members_as_percent_of_their_mean_size": 11.6}, "ωB97M(2) against ωB97M-V": {"on_each_member's_sign": {"agree": 4, "disagree": 0}, "on_each_pair's_order": {"agree": 6, "disagree": 0}, "mean_difference": 0.3, "mean_absolute_difference_as_percent_of_the_mean_size": 0.5, "mean_absolute_difference_in_changes_between_members_as_percent_of_their_mean_size": 4.6}, "CCSD(T) against ωB97M-V": {"on_each_member's_sign": {"agree": 4, "disagree": 0}, "on_each_pair's_order": {"agree": 6, "disagree": 0}, "mean_difference": -1.87, "mean_absolute_difference_as_percent_of_the_mean_size": 0.5, "mean_absolute_difference_in_changes_between_members_as_percent_of_their_mean_size": 4.4}}}, {"quantity": "the length of the bond that breaks, in Å", "methods_and_checks": ["Relaxed in PBE0-D3(BJ), in the DFT code. On 33 measured gas-phase bond lengths, PBE0-D3(BJ) is off by a mean of 0.009 Å (0.5%), and passes the marks that were set beforehand."], "members": [{"member": "CH3F", "PBE0-D3(BJ)": 1.378}, {"member": "SiH3F", "PBE0-D3(BJ)": 1.601}, {"member": "GeH3F", "PBE0-D3(BJ)": 1.739}, {"member": "SnH3F", "PBE0-D3(BJ)": 1.928}]}]}